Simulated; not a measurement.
{"formula": "Rb2MgSnF6", "space_group": "Fm-3m", "property": "relaxed structure and formation energy", "method": {"name": "r²SCAN", "program": "dft", "known_error": "On oxides and halides in our tests, it missed measured formation enthalpies by 0.07 eV per atom and volumes by 1% on average. Its competing phases and elements may have used any of our builds. Put on one zero, their energies agreed within 0.13 meV per atom in nine of ten, but about one magnetic run in fifty ended in another state."}, "notes": ["A learned potential took the relaxation's first steps, and DFT finished it. No distortion of lower symmetry was looked for, except any that an order of spins or orbitals brings, so the crystal may be unstable against one.", "The values with spin–orbit coupling rest on a further run, with no atom moved. All the others leave it out.", "The hull is built from a list of measured and predicted phases of these elements, in the same method. Most of those were relaxed by a learned potential and then loosely by DFT, which in a few left the potential's cell as it was.", "The formation energy is relative to bcc Rb, hcp Mg, grey Sn and F₂ molecules.", "Our list of phases has no other structure of this formula, so none was compared.", "The gap of a halide in r²SCAN is typically 25 to 35% too narrow, by our tests."], "values": {"formation_energy_eV_per_atom": -3.044, "energy_above_hull_meV_per_atom": 78, "cohesive_energy_eV_per_atom": 4.22, "band_gap_eV": 4.66, "gap_is_direct": false, "least_direct_gap_eV": 4.81, "density_g_per_cm3": 4.29, "volume_Å3_per_atom": 16.55, "magnetic_order": "none", "formation_energy_with_spin_orbit_eV_per_atom": -3.04, "band_gap_with_spin_orbit_eV": 4.59, "least_direct_gap_with_spin_orbit_eV": 4.74, "dimensions_of_bonding": 3, "is_polar": false, "nearest_neighbours_Å": {"Mg–F": 2.0, "Sn–F": 2.36, "Rb–F": 3.09}, "neighbours": {"Rb": "12 F at 3.09 Å [RbF₁₂ cuboctahedron]", "Mg": "6 F at 2.00 Å [MgF₆ octahedron]", "Sn": "6 F at 2.36 Å [SnF₆ octahedron]", "F": "1 Mg at 2.00 Å, 1 Sn at 2.36 Å and 4 Rb at 3.09 Å"}, "shortest_distances_of_other_pairs_Å": {"Rb–Mg": 3.77, "Rb–Sn": 3.77}, "lowest_mixture_of_other_formulas": [{"formula": "RbMgF3", "space_group": "Pm-3m", "share_of_atoms": 0.5, "formation_energy_eV_per_atom": -3.541, "structure_is_from": "the Materials Project"}, {"formula": "RbSnF3", "space_group": "P2_1/c", "share_of_atoms": 0.5, "formation_energy_eV_per_atom": -2.703, "structure_is_from": "the Materials Project"}], "energy_above_that_mixture_meV_per_atom": 78}, "structure": {"cell": {"a": 8.716}, "sites": [["Rb", "8c", 0.25, 0.25, 0.25], ["Mg", "4a", 0, 0, 0], ["Sn", "4b", 0.5, 0.5, 0.5], ["F", "24e", 0.229, 0, 0]], "relaxed_in": "r²SCAN", "before_relaxation": {"source": "a calculated one from the Alexandria database", "space_group": "Fm-3m", "cell": {"a": 8.847}, "sites": [["Rb", "8c", 0.25, 0.25, 0.25], ["Mg", "4a", 0, 0, 0], ["Sn", "4b", 0.5, 0.5, 0.5], ["F", "24e", 0.2297, 0, 0]]}}, "notes_on_the_results": {"notes": ["Through its 6 F, Mg shares corners with 6 Sn. Through its 6 F, Sn shares corners with 6 Mg. That count leaves out Rb.", "No moments survive from a start with parallel spins.", "The band gap is indirect, from W to L. The least direct gap lies at L."]}, "run_times": {"relaxation_and_ground_state": ["The learned potential PET-MAD, first guess at the structure, which DFT may not use (10 atoms): 8 s on 4 vCPUs (AMD EPYC).", "r²SCAN single point, 3 runs (10 atoms): from 5 s (4×4×4 k-mesh) to 10 s (4×4×4 k-mesh, spin-polarised) on 4 vCPUs (Intel Xeon), summing to 22 s.", "r²SCAN relaxation (10 atoms, 4×4×4 k-mesh, 5 steps): 9 s on 4 vCPUs (Intel Xeon).", "r²SCAN single point with band energies, 2 runs (10 atoms, 4×4×4 k-mesh): 9 s (bands at 24 k-points) and 11 s (bands at 33 k-points) on 4 vCPUs (Intel Xeon).", "r²SCAN+SOC single point with band energies (10 atoms, 4×4×4 k-mesh, bands at 10 k-points): 17 s on 4 vCPUs (Intel Xeon).", "Together these used 5.1 vCPU-minutes."]}}